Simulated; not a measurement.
{"formula": "Sc6InSi2", "space_group": "Immm", "property": "plasma frequency and Fermi velocity", "method": {"name": "r²SCAN", "program": "The DFT code and BoltzTraP2 26.3.1", "known_error": "In our tests on 28 metals, its plasma frequencies missed the measured ones by 13% in the median and were mostly too high, most of all in the magnets Fe and FeSn, at 1.7 and 2.6 times the measured."}, "notes": ["BoltzTraP2 interpolated the bands from 677 irreducible k-points. The sums over the Fermi surface are at 300 K, without spin–orbit coupling. The plasma frequency is Drude's, unscreened. All electrons are taken to have one mean free path λ, which isn't calculated. Correlations that make electrons heavier are left out.", "These are the figures of the magnetic order that is given, and can change much with that order."], "caution": "The crystal's structure or ground state is in some doubt; see the notes after the results.", "values": {"plasma_frequency_eV": 1.59, "rms_fermi_velocity_1e5_m_per_s": 1.78, "resistivity_times_mean_free_path_1e-16_ohm_m2": 39.3, "lowest_plasma_frequency_eV": 1.42, "highest_plasma_frequency_eV": 1.88, "resistivity_times_mean_free_path_along_best_axis_1e-16_ohm_m2": 28.2, "resistivity_times_mean_free_path_along_worst_axis_1e-16_ohm_m2": 55.2, "spin_polarisation_of_current_percent": 9}, "structure": {"cell": {"a": 8.834, "b": 8.815, "c": 9.864}, "sites": [["Sc", "8l", 0, 0.2976, 0.3213], ["Sc", "8m", 0.2058, 0, 0.2447], ["Sc", "8n", 0.1899, 0.2822, 0], ["In", "2a", 0, 0, 0], ["In", "2c", 0.5, 0.5, 0], ["Si", "4e", 0.3538, 0, 0], ["Si", "4j", 0.5, 0, 0.3791]], "relaxed_in": "r²SCAN", "starting_structure": "a calculated one from the Alexandria database"}, "ground_state": {"method": "r²SCAN", "program": "dft", "energy_above_hull_meV_per_atom": 40, "magnetic_order": "ferromagnetic", "kind_of_order_is_decided_in_this_method": false}, "notes_on_the_results": {"notes": ["The plasma frequency is 1.88 eV along c, 1.43 along b and 1.42 along a, with a root mean square of 1.59.", "The resistivity times λ is 28.2 × 10⁻¹⁶ Ω m² along c, 44.0 along b and 55.2 along a, with a harmonic mean of 39.3.", "The mean plasma frequency is 1.17 eV for the majority spin and 1.07 eV for the minority spin, which add in squares. In these sums the two spins have 0.50 and 0.15 states per eV and atom, with root-mean-square velocities of 1.50 and 2.52 × 10⁵ m/s. With one relaxation time, the current's spin polarisation is 9%, in favour of the majority spin.", "The remaining notes are on the crystal's structure and ground state.", "The magnetic order is undecided, since the lowest states are too close to rank with confidence. DFT often gives a metal weak moments that the real one lacks, so this one's may not be real."]}, "run_times": {"this_property": ["r²SCAN single point with band energies, 8 runs (18 atoms, 256 k-points, spin-polarised): from 49 s (bands at 38 k-points) to 1.9 min (bands at 320 k-points) on 16 vCPUs (AMD EPYC), summing to 12 min.", "BoltzTraP2, band interpolation and Boltzmann transport, 4 runs (18 atoms): from 5 s (17 bands, 38 irreducible k-points) to 8 s (19 bands, 677 irreducible k-points) on 4 vCPUs (AMD EPYC), summing to 24 s.", "Together these used 3.2 vCPU-hours."]}}